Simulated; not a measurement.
{"material": "FeCo₂Ga on 4H-SiC(000-1)", "family": "contacts to silicon carbide", "design": {"semiconductor": "4H-SiC", "face": "(000-1)", "contact": "FeCo2Ga"}, "method": "Our DFT code. The contact is strained by up to 7% to fit the semiconductor's face, in up to eight orientations. For each, the learned potential PET-MAD searches where the two crystals end and how their outer atoms lie. Cells are ranked by its interface energy plus its energy for straining 1 nm of the contact. The lowest four, of those within 0.4 J/m² of the lowest, are relaxed in r²SCAN with PAW at 480 eV. Each alternates semiconductor and contact, with no vacuum and two interfaces, which are searched separately. Unless the face is polar, its barrier is the mean of the two. The electrostatic potential in the semiconductor's middle places the bulk's HSE06 band edges against r²SCAN's Fermi level, and the result is the mean over the cells. A cell's k-mesh is shifted to leave out the zone's centre and its other high-symmetry points, so that r²SCAN's narrow gap holds the Fermi level back less. VASP supplied the edges' small steps from the k-mesh to the true extrema, and the valence edge's rise by spin–orbit coupling.", "check_against_measurements": {"summary": "This method failed its comparison with measurements on such contacts. Against 8 published barriers of cleanly laid or reacted contacts on bare 6H-SiC, it was 0.39 eV off (root mean square), and 0.18 eV too high on average. Seven more, on oxygen-covered 3C-SiC, were 0.71 eV too low. Over all 15, the difference between two contacts was 0.51 eV off, which is worse than the 0.41 eV of predicting none, and had the right sign in only 12 of 23 pairs that differ by 0.2 eV or more. Most compounds, and interface energies, are unchecked. The calculated gaps are 0.11 to 0.14 eV under the measured ones in Hara's thesis (Kyoto University). So these values are this method's, and aren't known to be a real contact's.", "properties": {}}, "no_result": "1 of its 1 cells gave no result, as their electrons didn't reach self-consistency, their distances or energies were impossible, or their runs were lost.", "run_times": ["structure search with the learned potential PET-MAD (202 atoms): 1,024 s on 16 vCPUs (AMD EPYC).", "r²SCAN relaxation in our DFT code (202 atoms): 3,057 s on 16 vCPUs (Intel Xeon).", "a step, with no result as it stopped with an error, 2 runs: 15,561 to 18,653 s each on 16 vCPUs (Intel Xeon)."]}